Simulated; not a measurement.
{"formula": "BaMg3Sn2", "space_group": "C2/m", "property": "plasma frequency and Fermi velocity", "method": {"name": "r²SCAN", "program": "The DFT code and BoltzTraP2 26.3.1", "known_error": "In our tests on 28 metals, its plasma frequencies missed the measured ones by 13% in the median and were mostly too high, most of all in the magnets Fe and FeSn, at 1.7 and 2.6 times the measured."}, "notes": ["BoltzTraP2 interpolated the bands from 1334 irreducible k-points. The sums over the Fermi surface are at 300 K, without spin–orbit coupling. The plasma frequency is Drude's, unscreened. All electrons are taken to have one mean free path λ, which isn't calculated. Correlations that make electrons heavier are left out."], "structure": {"cell": {"a": 18.301, "b": 4.721, "c": 8.862, "beta": 115.18}, "sites": [["Ba", "4i", 0.1451, 0, 0.0613], ["Mg", "4i", 0.0449, 0, 0.382], ["Mg", "4i", 0.3179, 0, 0.5521], ["Mg", "4i", 0.4099, 0, 0.3398], ["Sn", "4i", 0.198, 0, 0.6875], ["Sn", "4i", 0.4846, 0, 0.8217]], "relaxed_in": "r²SCAN", "starting_structure": "a calculated one from the Alexandria database"}, "values": {"plasma_frequency_eV": 1.95, "rms_fermi_velocity_1e5_m_per_s": 4.32, "resistivity_times_mean_free_path_1e-16_ohm_m2": 61.3, "lowest_plasma_frequency_eV": 1.6, "highest_plasma_frequency_eV": 2.47, "resistivity_times_mean_free_path_along_best_axis_1e-16_ohm_m2": 44.2, "resistivity_times_mean_free_path_along_worst_axis_1e-16_ohm_m2": 78.7}, "ground_state": {"method": "r²SCAN", "program": "dft", "energy_above_hull_meV_per_atom": 16, "magnetic_order": "none"}, "notes_on_the_results": {"notes": ["The plasma frequency is 2.47 eV at 3° from c, 1.64 at 3° from the normal to the bc plane and 1.60 along b, with a root mean square of 1.95. On their own k-mesh, these sums have 0.22 states per eV and atom at the Fermi level.", "The resistivity times λ is 44.2 × 10⁻¹⁶ Ω m² at 8° from c, 73.6 at 8° from the normal to the bc plane and 78.7 along b, with a harmonic mean of 61.3."]}, "run_times": {"this_property": ["r²SCAN single point with band energies, 7 runs (12 atoms, 135 k-points): from 13 s (bands at 72 k-points) to 54 s (bands at 1,334 k-points) on 16 vCPUs (AMD EPYC), summing to 3.4 min.", "BoltzTraP2, band interpolation and Boltzmann transport, 4 runs (12 atoms, 5 bands): from 4 s (72 irreducible k-points) to 11 s (1,334 irreducible k-points) on 4 vCPUs (AMD EPYC), summing to 25 s.", "Together these used 56 vCPU-minutes."]}}